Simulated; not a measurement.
{"formula": "InAlP2", "space_group": "I-42d", "property": "point defect", "of": {"defect": "P on Al's site"}, "method": {"name": "r²SCAN supercell at one k-point, searched from several starting structures in PBEsol, corrected for its size, and set against HSE06's band edges", "program": "VASP 6.6.1, with our DFT code for the band edges and the permittivity, and pydefect 0.10.1 for the correction", "known_error": "This sort of defect wasn't checked systematically, but donors' levels deeper than 0.1 eV were 0.4 eV from measured ones on average, and anion vacancies' 0.6 eV; formation energies were 0.5 eV off for Schottky and Frenkel pairs, nearly all in halides, and a like calculation of neutral oxygen vacancies was 0.8 eV off."}, "notes": ["Charges from +2 to −2 were calculated, in a supercell of 48 atoms whose images lie 10.6 Å apart. There, at one mean-value k-point, away from Γ, VASP relaxed 15 defect structures with PBEsol, and then, with r²SCAN, the best at each charge that the defect held. A relaxation stops, often at its first step in the second functional, once it is predicted to gain under 4 meV more in the first or 8 meV in the second, and that gain is counted. One that runs out of steps may have up to 50 meV left. The size correction (after Kumagai and Oba) uses a static permittivity of 10.9 to 11.1 by axis.", "The remaining notes are on the crystal's structure and ground state.", "The gap in r²SCAN is typically 20 to 30% too narrow, by our tests."], "caution": "Some of these results are doubtful; see the notes after them.", "structure": {"cell": {"a": 5.691, "c": 11.327}, "sites": [["In", "4a", 0, 0, 0], ["Al", "4b", 0, 0, 0.5], ["P", "8d", 0.2773, 0.25, 0.125]], "relaxed_in": "r²SCAN", "starting_structure": "a calculated one from the Alexandria database"}, "values": {"host_band_gap_eV": 2.36, "stable_charges": [2, 1, 0, -1], "transition_levels": [{"charges": "+2/+1", "above_valence_band_eV": 1.23, "below_conduction_band_eV": 1.12}, {"charges": "+1/0", "above_valence_band_eV": 1.39, "below_conduction_band_eV": 0.97}, {"charges": "0/-1", "above_valence_band_eV": 2.19, "below_conduction_band_eV": 0.17}], "formation_energy_with_fermi_level_at_valence_band_top_eV": {"+2": -0.65, "+1": 0.58, "0": 1.97, "-1": 4.15, "-2": 6.72}, "formation_energy_with_fermi_level_in_mid_gap_eV": 1.7, "growth_for_these_energies": {"favours_the_defect": "most", "chemical_potentials_from_elements_at_0_K_eV": {"P": 0.0, "Al": -1.49}, "in_equilibrium_with": ["elemental P", "solid InP from the Materials Project"]}, "opposite_growth": {"chemical_potentials_from_elements_at_0_K_eV": {"P": -0.76, "Al": -0.74}, "in_equilibrium_with": ["elemental In", "solid AlP from the Materials Project"], "adds_to_formation_energy_eV": 1.51}, "unpaired_electrons": {"+2": 0, "+1": 1, "0": 0, "-1": 1}, "capture_of_a_carrier": {"charge_before": 1, "captures": "hole", "zero_phonon_line_eV": 1.23, "relaxation_energy_eV": 0.27, "mean_phonon_energy_meV": 36, "huang_rhys_factor": 7.7, "classical_barrier_to_nonradiative_capture_eV": 0.85, "emission_peak_if_radiative_eV": 0.96, "emission_width_at_300_K_eV": 0.3}}, "ground_state": {"method": "r²SCAN", "program": "our DFT code", "energy_above_hull_meV_per_atom": 0, "magnetic_order": "none"}, "notes_on_the_results": {"notes": ["Aligned by the mean electrostatic potential, HSE06's valence-band top lies 0.28 eV below r²SCAN's, and its conduction-band bottom 0.07 eV above r²SCAN's, whose gap is 2.00 eV with the supercell's settings. Unless it is said below, a deep level stays put while those edges move, so its depth changes by that edge's shift.", "At a charge of +2, it has 4 P at 2.24 Å, where Al had 4 P at 2.37 Å. At a charge of +1, with one unpaired electron and 71% of the atoms' spin on four P, it has 4 P at 2.29 to 2.33 Å, where Al had 4 P at 2.37 Å. At a charge of 0, it has 3 P at 2.23 to 2.25 Å, where Al had 4 P at 2.37 Å (of which 1 P is now 3.54 Å away), and lies 1.3 Å off the site. At a charge of −1, with one unpaired electron and 60% of the atoms' spin on two P, it has 3 P at 2.26 to 2.42 Å, where Al had 4 P at 2.37 Å (of which 1 P is now 3.31 Å away), and lies 1.1 Å off the site.", "At a charge of +1 the defect can capture a hole from the valence-band top, which frees 1.23 eV. The atoms then move, by 1.9 amu^½ Å in mass-weighted distance, and give 0.27 eV to phonons, so the emission peaks at 0.96 eV. Of that relaxation, 0.05 eV is the correction for the cell's size, mostly for the ions' polarisation beyond it. The motion and its forces are only those within the cell. By the forces that set off that motion, the phonons' mean energy is 36 meV, and so the Huang–Rhys factor is 7.7. That makes the band 0.23 eV wide at half its height in the cold, and 0.30 eV at 300 K. The two states' parabolas cross 0.85 eV up, which is the classical barrier to capture without light. Any error in HSE06's gap passes into these energies. Stiff modes rule the phonons' mean energy, so the Huang–Rhys factor is a lower bound. In our tests in GaN, this method's emission peaks were 0.15 to 0.9 eV too low.", "With the Fermi level less than 0.33 eV above the valence-band top its energy is below zero, so it would form until it had pushed the Fermi level back.", "The charge +1 is stable by only 0.08 eV, which is within this method's error, so it may not be stable at all. Only the nearest neighbours are listed, so longer bonds may be left out."]}, "run_times": {"this_property": ["Our DFT code, r²SCAN single point (8 atoms, 75 k-points): 5 s on 4 vCPUs (AMD EPYC).", "Our DFT code, HSE06 single point with band energies (8 atoms, 75 k-points, bands at 3 k-points): 38 s on 16 vCPUs (AMD EPYC).", "Our DFT code, r²SCAN single point with band energies (8 atoms, 5×5×5 k-mesh, bands at 4 k-points): 6 s on 4 vCPUs (AMD EPYC).", "Our DFT code, r²SCAN DFPT Γ-point phonons, permittivity and Born charges with their ground state (8 atoms, 75 k-points, 7×7×7 k-mesh for the density and further k-points of its own for the field's response): 26 s on 16 vCPUs (AMD EPYC).", "pydefect, finite-size charge corrections, 18 runs: 2 to 3 s each on 4 vCPUs (AMD EPYC), summing to 40 s.", "Its runs, timed or not, include those on the perfect crystal, and any on an element, but not those behind its hull of competing phases."]}}